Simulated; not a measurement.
{"formula": "Ba2CaBi2", "space_group": "Cmc2_1", "property": "electronic permittivity and Born charges", "method": {"name": "HSE06 perturbation theory, with the ions held, on the structure from r²SCAN+rVV10", "program": "dft", "known_error": "In our tests of HSE06 on 19 crystals without moments, the electronic permittivity was typically 2% from the measured one, and at worst 35% too low."}, "notes": ["The indices and the reflectance, at normal incidence, hold well below the gap and above the vibrations, and the polarisability is by Clausius and Mossotti's relation. A single permittivity is a mean over directions, and the single index and the reflectance follow from the mean electronic permittivity. The principal indices are listed lowest first, and the birefringence is their spread.", "Tensors have x along a and y in the plane of a and b, and a Born tensor is that of the atom at its site's listed position, with a row for each direction of the field. An element's sites are numbered in the structure's order.", "The structure's stability wasn't tested in HSE06.", "The values leave out spin–orbit coupling.", "The remaining notes are on the crystal's structure and ground state.", "Without spin–orbit coupling, the gap in r²SCAN+rVV10 of a compound of Pb, Bi or Po can be far wider than the real one, as it is in PbTe and Bi₂Te₃.", "With spin–orbit coupling a gap in r²SCAN+rVV10 is usually too narrow, so it needn't be nearer the real one than the gap without."], "caution": "Some of these results are doubtful; see the notes after them.", "structure": {"cell": {"a": 5.169, "b": 19.292, "c": 8.694}, "sites": [["Ba", "4a", 0, 0.0361, 0], ["Ba", "4a", 0, 0.2018, 0.3338], ["Ca", "4a", 0, 0.404, 0.1521], ["Bi", "4a", 0, 0.1762, 0.7428], ["Bi", "4a", 0, 0.438, 0.7903]], "relaxed_in": "r²SCAN+rVV10", "starting_structure": "a calculated one from the Alexandria database"}, "values": {"electronic_permittivity": 8.28, "refractive_index": 2.88, "principal_refractive_indices": [2.85, 2.876, 2.907], "birefringence": 0.057, "reflectance_below_the_gap": 0.234, "electronic_polarisability_Å3_per_formula_unit": 36.6, "electronic_permittivity_tensor": [[8.45, 0, 0], [0, 8.12, 0], [0, 0, 8.27]], "born_charges_e": [{"site": "Ba1", "mean": 2.19, "tensor": [[2.45, 0, 0], [0, 1.64, -0.12], [0, -0.1, 2.47]]}, {"site": "Ba2", "mean": 2.43, "tensor": [[2.49, 0, 0], [0, 2.83, -0.41], [0, -0.43, 1.98]]}, {"site": "Ca", "mean": 1.57, "tensor": [[1.64, 0, 0], [0, 1.49, -0.02], [0, 0.01, 1.57]]}, {"site": "Bi1", "mean": -3.04, "tensor": [[-3.12, 0, 0], [0, -3.15, -0.13], [0, -0.11, -2.85]]}, {"site": "Bi2", "mean": -3.15, "tensor": [[-3.46, 0, 0], [0, -2.81, 0.43], [0, 0.16, -3.18]]}]}, "ground_state": {"method": "r²SCAN+rVV10", "program": "dft", "energy_above_hull_meV_per_atom": 1, "magnetic_order": "none"}, "notes_on_the_results": {"notes": ["Those differ slightly, which adds to the error of any difference between the runs, and can by itself fail a check.", "The field's k-mesh was a little too coarse. So HSE06's response is corrected by two thirds of the change that r²SCAN shows from that mesh to a converged one, since HSE06's electronic permittivity changed by about that share in our tests. Uncorrected, the mean electronic permittivity is 8.07.", "Where the gap without exact exchange is narrow or closed, as it is here, HSE06's electronic permittivity can be far off."]}, "run_times": {"this_property": ["HSE06 single point (10 atoms, 24 k-points): 29 s on 16 vCPUs (AMD EPYC).", "HSE06 DFPT permittivity and Born charges with their ground state (10 atoms, 24 k-points): 22 min on 32 vCPUs (AMD EPYC).", "r²SCAN DFPT permittivity and Born charges with their ground state (10 atoms, 24 k-points): 74 s on 16 vCPUs (AMD EPYC).", "r²SCAN DFPT permittivity and Born charges with their ground state (10 atoms, 48 k-points, 324-point k-mesh for the density and further k-points of its own for the field's response): 1.9 min on 16 vCPUs (AMD EPYC).", "Together these used 13 vCPU-hours."]}}